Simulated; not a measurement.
{"formula": "Rb5KBr6", "space_group": "C2/m", "property": "refractive index and optical absorption", "method": {"name": "r²SCAN+rVV10 by independent particles, moved to HSE06's gap, without excitons, local fields, phonons or spin–orbit coupling", "program": "dft", "known_error": "In our tests on 54 crystals with direct gaps over 1.2 eV, it missed the refractive index measured below the gap by 3% on average, while Abbe numbers were about a quarter too high, and absorption near the edge was often only half the measured."}, "notes": ["The onsets rest on HSE06's gap, which is too narrow in such halides, and leave out excitons, which lower a real edge and so take back part of that error. In our tests on five, that gap lay from 1.5 eV under the measured edge of absorption to 0.3 above it.", "The remaining notes are on the crystal's structure and ground state.", "The gap of a halide in r²SCAN+rVV10 is typically 25 to 35% too narrow, by our tests."], "caution": "Some of these results are doubtful; see the notes after them.", "values": {"refractive_index_at_long_wavelengths": 1.6, "electronic_permittivity": 2.57, "refractive_index_at_589_nm": 1.62, "birefringence_at_long_wavelengths": 0.0, "birefringence_at_589_nm": 0.0, "abbe_number": 39, "onset_of_direct_absorption_at_1_per_μm_eV": 5.56, "onset_above_band_gap_eV": 0.01, "onset_of_direct_absorption_at_10_per_μm_eV": 6.33, "direct_absorption_at_589_nm_per_μm": 0, "efficiency_of_an_ideal_solar_cell_0.5_μm_thick_by_direct_absorption_percent": 0.0}, "structure": {"cell": {"a": 8.326, "b": 14.419, "c": 8.324, "beta": 109.49}, "sites": [["Rb", "2a", 0, 0, 0], ["Rb", "4g", 0, 0.3314, 0], ["Rb", "4h", 0, 0.1662, 0.5], ["K", "2d", 0, 0.5, 0.5], ["Br", "4i", 0.2566, 0, 0.7465], ["Br", "8j", 0.2445, 0.3371, 0.7452]], "relaxed_in": "r²SCAN+rVV10", "starting_structure": "a calculated one from the Alexandria database"}, "ground_state": {"method": "r²SCAN+rVV10", "program": "dft", "energy_above_hull_meV_per_atom": 5, "magnetic_order": "none"}, "notes_on_the_results": {"notes": ["Every transition is moved up by 0.66 eV, which makes the least direct gap 5.54 eV, as in HSE06. That is also its band gap.", "The transition across r²SCAN+rVV10's least direct gap, at Γ, is allowed: its Kane energy 2|p|²/m is 7.05 eV, as a mean over polarisations. That is summed over the 3 transitions within about 0.03 eV of the lowest.", "Up to 13 eV, the mean ε₂, smoothed by 0.1 eV, has peaks of 4.3 at 8.2 eV and 4.4 at 10.6 eV.", "Spin–orbit coupling, which is left out, narrows the least direct gap by 0.17 eV, and may move the onsets by as much."]}, "run_times": {"this_property": ["HSE06 single point with band energies (12 atoms, 18 k-points, bands at 4 k-points): 15 s on 16 vCPUs (Intel Xeon).", "r²SCAN+rVV10 single point with independent-particle optics (12 atoms, 36 k-points, 127 bands, k·p interpolation between the k-points): 88 s on 4 vCPUs (Intel Xeon).", "r²SCAN+rVV10 single point with independent-particle optics (12 atoms, 36 k-points, 1 k-point for the optics, 42 empty bands): 46 s on 4 vCPUs (Intel Xeon).", "Together these used 13 vCPU-minutes."]}}